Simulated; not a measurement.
{"formula": "CuPO3F", "space_group": "P-1", "property": "surface energy and band edges", "of": {"face": "(0 1 1)", "termination": "F, with O at 0.55 Å beneath it as cut"}, "method": {"name": "r²SCAN on a slab, with HSE06 for the band edges that are marked so", "program": "dft", "known_error": "Magnets with a gap are untested, and on ten faces of other crystals ionisation energies were on average 0.8 eV too low in r²SCAN and 0.4 eV off in HSE06, and up to 1.7 and 1.1 too low."}, "notes": ["The slab was started in the crystal's magnetic order, and no other was tried at the face.", "The moments are sizes, for each element's outermost atoms, however deep those lie. Each is within a sphere whose radius is about 0.4 of its atom's shortest bond, so a change in that bond at the face changes the value by that alone.", "The cut breaks 3.3 Cu–O (2.31 Å) bonds per nm², for the two new faces together.", "The slab's atoms weren't shaken in DFT, so any distortion that orders the orbitals at the face may have been missed. In our tests with a U on six faces whose ions have a choice of orbitals, shaking lowered two surface energies, by 12 and 23%.", "The slab is bare and stoichiometric. A learned potential (PET-OMat) chose its cut and starting positions, from which r²SCAN relaxed it, with its middle held. A reconstruction may have been missed.", "The remaining notes are on the crystal's structure and ground state.", "r²SCAN can choose the wrong magnetic order, or give one to a crystal that really has none."], "caution": "Some of these results are doubtful; see the notes after them.", "values": {"surface_energy_J_per_m2": 0.067, "ionisation_energy_eV": 7.55, "electron_affinity_eV": 6.12, "ionisation_energy_hse06_eV": 8.78, "electron_affinity_hse06_eV": 4.85, "gap_at_face_eV": 1.43, "tensile_surface_stress_averaged_over_directions_N_per_m": 0.1, "outer_atoms_move_out_from_slab_middle_A": {"F": 0.03}, "moment_within_spheres_of_topmost_atoms_μB": {"Cu": 0.71}, "their_moment_within_spheres_in_the_crystal_μB": {"Cu": 0.73}}, "structure": {"cell": {"a": 6.141, "b": 9.311, "c": 9.939, "alpha": 62.41, "beta": 73.97, "gamma": 73.97}, "sites": [["Cu", "2i", 0.0047, 0.391, 0.189], ["Cu", "2i", 0.2164, 0.9137, 0.7206], ["Cu", "2i", 0.4384, 0.8418, 0.9895], ["P", "2i", 0.0767, 0.2151, 0.948], ["P", "2i", 0.2729, 0.0269, 0.358], ["P", "2i", 0.45, 0.4601, 0.2367], ["O", "2i", 0.0729, 0.1432, 0.2734], ["O", "2i", 0.0709, 0.3808, 0.9391], ["O", "2i", 0.1366, 0.8606, 0.9453], ["O", "2i", 0.2621, 0.0383, 0.5045], ["O", "2i", 0.2969, 0.0967, 0.9942], ["O", "2i", 0.3076, 0.6428, 0.7604], ["O", "2i", 0.3152, 0.3988, 0.1729], ["O", "2i", 0.4359, 0.6431, 0.1722], ["O", "2i", 0.4956, 0.9501, 0.7511], ["F", "2i", 0.0635, 0.2327, 0.7877], ["F", "2i", 0.2387, 0.8536, 0.3931], ["F", "2i", 0.3401, 0.4104, 0.4103]], "relaxed_in": "r²SCAN", "starting_structure": "a calculated one from the Materials Cloud three-dimensional crystals database, as copied in the data set Massive Atomic Diversity", "slab": {"atoms": 216, "thickness_A": 23.3, "surface_cell": {"a": 11.63, "b": 11.82, "gamma": 63.2}}}, "ground_state": {"method": "r²SCAN", "program": "dft", "energy_above_hull_meV_per_atom": 0, "magnetic_order": "antiferromagnetic"}, "notes_on_the_results": {"notes": ["The face is weakly bound and r²SCAN lacks long-range dispersion forces, so its surface energy may be too low.", "The remaining notes are on the crystal's structure and ground state.", "Without a U, the gap in r²SCAN of a compound with moments on an open d shell can be several times too narrow."]}, "run_times": {"this_property": ["The learned potential PET-OMat, first guess at the structure, which DFT may not use (72 atoms): 16 s on 4 vCPUs (Intel Xeon).", "The learned potential PET-OMat, screening and relaxations of candidate slabs, 6 runs: from 7 s (at most 96 atoms) to 14 min (at most 200 atoms, 7 faces) on 16 vCPUs (AMD EPYC), summing to 30 min.", "r²SCAN relaxation in a fixed cell, 6 runs (spin-polarised, cell with vacuum): from 2.4 min (144 atoms, 2 k-points, 9 steps) to 13 min (216 atoms, 6 k-points, 7 steps) on 16 vCPUs, summing to 44 min.", "r²SCAN single point, 12 runs (spin-polarised): from 18 s (72 atoms, 16 k-points) to 8.7 min (216 atoms, 6 k-points, cell with vacuum) on 16 vCPUs, summing to 35 min.", "r²SCAN single point with band energies, 4 runs (spin-polarised): from 13 s (72 atoms, 12 k-points, bands at 1 k-point) to 14 min (216 atoms, 6 k-points, bands at 14 k-points, cell with vacuum) on 16 vCPUs, summing to 26 min.", "HSE06 single point with band energies (72 atoms, 8 k-points, bands at 3 k-points, spin-polarised): 2.4 min on 32 vCPUs (AMD EPYC).", "HSE06 single point, 3 runs (144 atoms, spin-polarised, cell with vacuum): from 9.7 min (2 k-points) to 29 min (4 k-points) on 16 vCPUs (Intel Xeon), summing to 60 min.", "Together these used 53 vCPU-hours.", "These runs were for 3 cuts of its faces together."]}}